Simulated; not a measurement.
{"formula": "BaPb2(CO3)2F2", "space_group": "R-3m", "property": "phonon spectrum", "method": {"name": "harmonic phonons by finite displacements in r²SCAN+rVV10", "program": "The DFT code for the forces and phonopy 4.13 for the interpolation, with our own scripts for the force constants and sums", "known_error": "In our tests of r²SCAN on insulators without moments, the highest optical frequency at Γ, without any longitudinal shift, was typically 1.3% from the measured one (91 crystals) and the entropy at 298 K 1.2% (62), with nine in ten within about 6 and 4%, but one soft polar mode was 30% too low."}, "notes": ["The force constants are from frozen waves at 4 distinct wavevectors, on a superlattice that is at least 10 Å across.", "The LO–TO splitting is from Born charges and ε∞ found by perturbation theory with r²SCAN.", "The optical frequencies at Γ are without the shift of the longitudinal modes.", "The sums over the modes are given whether or not the crystal survives to each temperature, and leave out anharmonicity and thermal expansion.", "An instability between the calculated wavevectors could be missed, as could a weak one to a uniform strain.", "The Debye temperature is that of a Debye spectrum with the same mean frequency, and can lie far from the usual one, which rests on the sound waves.", "The dispersion's lines are in the reciprocal axes of the conventional cell, and run from Γ up to the wave that doubles the primitive cell. A point with * is interpolated, which is least sure for the lowest branches, and can make a real mode imaginary. At ζ = 0 the longitudinal modes have their shift for that direction.", "Wavevectors q are in the reciprocal axes of the conventional cell.", "The vibrations are calculated without spin–orbit coupling, which can shift them with such heavy atoms.", "The remaining notes are on the crystal's structure and ground state.", "The gap in r²SCAN+rVV10 is typically 20 to 30% too narrow, by our tests.", "With spin–orbit coupling a gap in r²SCAN+rVV10 is usually too narrow, so it needn't be nearer the real one than the gap without."], "caution": "Some of these results are doubtful; see the notes after them.", "structure": {"cell": {"a": 5.149, "c": 23.158}, "sites": [["Ba", "3a", 0, 0, 0], ["Pb", "6c", 0, 0, 0.2149], ["C", "6c", 0, 0, 0.4299], ["O", "18h", 0.1442, 0.8558, 0.5691], ["F", "6c", 0, 0, 0.3106]], "relaxed_in": "r²SCAN+rVV10", "starting_structure": "a measured one from the Crystallography Open Database"}, "values": {"has_imaginary_modes": false, "highest_frequency_cm-1": 1516, "optical_frequencies_at_gamma_cm-1": [60, 60, 63, 63, 80, 103, 103, 135, 135, 138, 152, 152, 165, 171, 171, 185, 189, 196, 207, 207, 211, 211, 351, 379, 689, 689, 691, 691, 835, 852, 1086, 1086, 1433, 1433, 1444, 1444], "highest_longitudinal_frequency_at_gamma_cm-1": 1516, "frequencies_at_zone_boundary_cm-1": {"q = (0, 0, 3/2)": [35, 35, 42, 42, 50, 66, 66, 71, 108, 108, 126, 126, 132, 159, 159, 167, 167, 185, 189, 196, 196, 206, 206, 222, 222, 383, 411, 688, 688, 691, 691, 841, 852, 1086, 1086, 1431, 1431, 1447, 1447], "q = (1/2, 0, 1/2)": [39, 45, 55, 64, 68, 70, 88, 96, 114, 115, 120, 141, 146, 148, 161, 182, 184, 199, 201, 203, 222, 226, 240, 247, 261, 360, 365, 696, 698, 714, 715, 835, 849, 1080, 1080, 1420, 1428, 1448, 1503], "q = (0, 1/2, 1)": [48, 49, 50, 60, 68, 70, 94, 105, 112, 112, 115, 132, 139, 154, 166, 175, 184, 199, 202, 211, 217, 232, 234, 253, 261, 360, 366, 696, 698, 714, 715, 836, 848, 1080, 1080, 1423, 1426, 1465, 1484]}, "dispersion_cm-1": {"(ζ, 0, 0)": {"ζ = 0": [0, 0, 0, 60, 60, 63, 65, 80, 103, 135, 135, 138, 142, 152, 165, 171, 171, 185, 189, 196, 207, 207, 207, 211, 269, 351, 379, 689, 689, 691, 700, 835, 852, 1086, 1086, 1433, 1433, 1444, 1516], "ζ = 3/4*": [42, 44, 48, 51, 64, 74, 79, 88, 111, 112, 126, 141, 149, 151, 162, 180, 183, 185, 194, 199, 213, 217, 226, 227, 248, 368, 375, 693, 694, 701, 705, 837, 850, 1082, 1083, 1427, 1437, 1449, 1489], "ζ = 3/2": [48, 49, 50, 60, 68, 70, 94, 105, 112, 112, 115, 132, 139, 154, 166, 175, 184, 199, 202, 211, 217, 232, 234, 253, 261, 360, 366, 696, 698, 714, 715, 836, 848, 1080, 1080, 1423, 1426, 1465, 1484]}, "(ζ, ζ, 0)": {"ζ = 0": [0, 0, 0, 60, 60, 63, 65, 80, 103, 135, 135, 138, 142, 152, 165, 171, 171, 185, 189, 196, 207, 207, 207, 211, 269, 351, 379, 689, 689, 691, 700, 835, 852, 1086, 1086, 1433, 1433, 1444, 1516], "ζ = 1/3*": [37, 41, 64, 71, 73, 83, 83, 89, 102, 127, 129, 129, 134, 173, 175, 196, 200, 209, 211, 214, 216, 220, 225, 225, 262, 362, 363, 702, 703, 712, 712, 836, 848, 1079, 1080, 1432, 1434, 1457, 1471], "ζ = 1/2": [48, 49, 50, 60, 68, 70, 94, 105, 112, 112, 115, 132, 139, 154, 166, 175, 184, 199, 202, 211, 217, 232, 234, 253, 261, 360, 366, 696, 698, 714, 715, 836, 848, 1080, 1080, 1423, 1426, 1465, 1484]}, "(0, 0, ζ)": {"ζ = 0": [0, 0, 0, 60, 60, 63, 63, 80, 103, 103, 135, 135, 138, 152, 152, 171, 171, 185, 189, 196, 207, 207, 211, 211, 215, 379, 415, 689, 689, 691, 691, 843, 852, 1086, 1086, 1433, 1433, 1444, 1444], "ζ = 3/4*": [20, 20, 32, 53, 53, 65, 65, 77, 105, 105, 131, 131, 135, 155, 155, 170, 170, 185, 189, 199, 199, 199, 212, 219, 219, 381, 413, 689, 689, 691, 691, 842, 852, 1086, 1086, 1432, 1432, 1446, 1446], "ζ = 3/2": [35, 35, 42, 42, 50, 66, 66, 71, 108, 108, 126, 126, 132, 159, 159, 167, 167, 185, 189, 196, 196, 206, 206, 222, 222, 383, 411, 688, 688, 691, 691, 841, 852, 1086, 1086, 1431, 1431, 1447, 1447]}}, "density_of_states": {"bin_width_cm-1": 100, "percent_of_modes": [20, 27, 16, 5, 0, 0, 5, 5, 5, 0, 5, 0, 0, 0, 10, 0]}, "mean_frequency_cm-1": 430, "mean_frequency_by_element_cm-1": {"Ba": 85, "Pb": 83, "C": 996, "O": 487, "F": 213}, "debye_temperature_of_the_mean_frequency_K": 825, "widest_gap_cm-1": 334, "branch_groups": [{"branches": 25, "range_cm-1": [0, 269], "kinetic_energy_percent": {"O": 43, "Pb": 23, "F": 17, "Ba": 12}}, {"branches": 2, "range_cm-1": [351, 415], "kinetic_energy_percent": {"F": 90}}, {"branches": 4, "range_cm-1": [688, 715], "kinetic_energy_percent": {"O": 93}}, {"branches": 2, "range_cm-1": [835, 853], "kinetic_energy_percent": {"C": 78, "O": 22}}, {"branches": 2, "range_cm-1": [1079, 1086], "kinetic_energy_percent": {"O": 100}}, {"branches": 4, "range_cm-1": [1420, 1516], "kinetic_energy_percent": {"C": 73, "O": 27}}], "zero_point_energy_meV_per_atom": 80.0, "vibrational_free_energy_meV_per_atom": {"50 K": 79, "100 K": 76, "200 K": 61, "298 K": 38, "600 K": -66, "1000 K": -256}, "vibrational_entropy_J_per_K_mol_atoms": {"50 K": 3.6, "100 K": 9.5, "200 K": 19.0, "298 K": 25.7, "600 K": 39.7, "1000 K": 51.3}, "isochoric_heat_capacity_J_per_K_mol_atoms": {"50 K": 5.9, "100 K": 11.3, "200 K": 15.7, "298 K": 18.0, "600 K": 21.7, "1000 K": 23.5}, "isochoric_specific_heat_at_298_K_J_per_g_K": 0.329, "mean_on_site_force_constant_N_per_m": {"Ba": 77, "Pb": 126, "C": 877, "O": 375, "F": 65}, "rms_displacement_along_one_axis_at_298_K_Å": {"Ba": 0.123, "Pb": 0.097, "C": 0.094, "O": 0.113, "F": 0.15}, "rms_displacement_along_one_axis_at_0_K_Å": {"Ba": 0.043, "Pb": 0.035, "C": 0.054, "O": 0.064, "F": 0.075}, "rms_displacement_by_axis_at_298_K_Å": {"Ba": {"c": 0.089, "perpendicular to c": 0.137}, "Pb": {"c": 0.098, "perpendicular to c": 0.097}, "C": {"c": 0.111, "perpendicular to c": 0.084}, "O": {"c": 0.141, "perpendicular to c": 0.096}, "F": {"c": 0.1, "perpendicular to c": 0.17}}}, "ground_state": {"method": "r²SCAN+rVV10", "program": "dft", "energy_above_hull_meV_per_atom": 0, "magnetic_order": "none"}, "notes_on_the_results": {"notes": ["The zone's boundary is listed only where a wave doubles the cell. The softest mode there has 44% of its kinetic energy on Pb, 38% on Ba and 12% on O, and moves the atoms mostly perpendicular to c. Ba moves furthest.", "The displacements are rough, since they rest on long waves that slide layers, chains or molecules past one another."]}, "run_times": {"this_property": ["r²SCAN+rVV10 single point (13 atoms, 128 k-points): 11 s on 4 vCPUs (AMD EPYC).", "r²SCAN+rVV10 single point, 44 runs: from 7 s (13 atoms, 128 k-points) to 20 s (26 atoms, 64 k-points) on 16 vCPUs (AMD EPYC), summing to 10 min.", "r²SCAN DFPT permittivity and Born charges with their ground state (13 atoms, 49 k-points, further k-points of its own for the field's response): 9 s on 16 vCPUs (AMD EPYC).", "phonopy, phonon spectrum and thermal properties from given force constants (13 atoms): 4 s on 4 vCPUs (AMD EPYC).", "phonopy, phonon density of states from given force constants (13 atoms): 3 s on 4 vCPUs (AMD EPYC).", "phonopy, phonon dispersion from given force constants (13 atoms): 2 s on 4 vCPUs (AMD EPYC).", "Together these used 2.8 vCPU-hours."]}}